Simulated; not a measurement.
{"formula": "Gd2O2Se", "space_group": "P-3m1", "property": "phonon spectrum", "method": {"name": "harmonic phonons by finite displacements in r²SCAN", "program": "The DFT code for the forces and phonopy 4.13 for the interpolation, with our own scripts for the force constants and sums", "known_error": "In our tests of r²SCAN on magnetic insulators, mostly with a U, the highest optical frequency at Γ, without any longitudinal shift, was typically 1% from the measured one and at worst 35% (17 crystals), and the entropy, which lacks the spins' part, up to 22% too low (4)."}, "notes": ["The force constants are from frozen waves at 6 distinct wavevectors, on a superlattice that is at least 7 Å across.", "Its magnetic state has less symmetry than its space group, as has any distortion that comes with it, which can split modes, and where it makes two kinds of one named point, the softer is listed.", "The LO–TO splitting is from Born charges and ε∞ found by perturbation theory with PBEsol, on the crystal as relaxed in PBEsol, so the longitudinal modes and the highest frequency are less sure than the rest.", "The optical frequencies at Γ are without the shift of the longitudinal modes.", "On a superlattice under 10 Å across the displacements may be off by 5% or more, since it has few of the long waves on which they rest.", "The sums over the modes are given whether or not the crystal survives to each temperature, and leave out anharmonicity, thermal expansion and the spins' part.", "An instability between the calculated wavevectors could be missed, as could a weak one to a uniform strain.", "The Debye temperature is that of a Debye spectrum with the same mean frequency, and can lie far from the usual one, which rests on the sound waves.", "The dispersion's lines are in the reciprocal axes of the conventional cell, and run from Γ up to the wave that doubles the primitive cell. A point with * is interpolated, which is least sure for the lowest branches, and can make a real mode imaginary. At ζ = 0 the longitudinal modes have their shift for that direction. On a superlattice under 10 Å across, a low mode with * can be off by half or more, as one was in our test of HfVGe. The moments make some equivalent directions unlike. Each line is only one of those, and its indices don't say which.", "The remaining notes are on the crystal's structure and ground state.", "The gap in r²SCAN is typically 20 to 30% too narrow, by our tests.", "r²SCAN can choose the wrong magnetic order, or give one to a crystal that really has none."], "caution": "The crystal's structure or ground state is in some doubt; see the notes after the results.", "structure": {"cell": {"a": 3.891, "c": 6.878}, "sites": [["Gd", "2d", "1/3", "2/3", 0.2898], ["O", "2d", "1/3", "2/3", 0.6251], ["Se", "1a", 0, 0, 0]], "relaxed_in": "r²SCAN", "starting_structure": "a measured one from the Crystallography Open Database"}, "values": {"has_imaginary_modes": false, "highest_frequency_cm-1": 544, "optical_frequencies_at_gamma_cm-1": [103, 103, 134, 134, 170, 191, 331, 331, 399, 399, 411, 440], "highest_longitudinal_frequency_at_gamma_cm-1": 530, "frequencies_at_zone_boundary_cm-1": {"A": [60, 60, 79, 79, 102, 133, 137, 137, 233, 337, 337, 394, 394, 439, 544], "L": [85, 93, 122, 123, 139, 152, 164, 178, 202, 289, 336, 348, 405, 476, 493], "M": [93, 110, 115, 116, 146, 155, 163, 182, 182, 289, 339, 344, 404, 463, 506]}, "dispersion_cm-1": {"(ζ, 0, 0)": {"ζ = 0": [0, 0, 0, 103, 103, 134, 151, 170, 191, 331, 399, 399, 411, 440, 458], "ζ = 1/8*": [35, 36, 61, 105, 117, 135, 152, 170, 187, 325, 370, 400, 413, 438, 478], "ζ = 1/4*": [66, 67, 109, 114, 139, 139, 155, 171, 178, 310, 345, 381, 402, 456, 494], "ζ = 3/8*": [86, 94, 110, 133, 144, 151, 156, 178, 178, 296, 336, 357, 404, 462, 503], "ζ = 1/2": [93, 110, 115, 116, 146, 155, 163, 182, 182, 289, 339, 344, 404, 463, 506]}, "(ζ, ζ, 0)": {"ζ = 0": [0, 0, 0, 103, 103, 134, 151, 170, 191, 331, 399, 399, 411, 440, 458], "ζ = 1/6*": [75, 80, 113, 126, 135, 151, 152, 168, 176, 314, 339, 361, 410, 465, 490], "ζ = 1/4*": [96, 113, 114, 145, 152, 153, 155, 169, 174, 313, 329, 330, 428, 469, 482], "ζ = 1/3*": [106, 106, 131, 149, 156, 156, 165, 165, 167, 317, 317, 328, 456, 463, 463], "ζ = 1/2": [93, 110, 115, 116, 146, 155, 163, 182, 182, 289, 339, 344, 404, 463, 506]}, "(0, 0, ζ)": {"ζ = 0": [0, 0, 0, 103, 103, 134, 134, 191, 211, 331, 331, 399, 399, 440, 530], "ζ = 1/8*": [18, 18, 31, 101, 101, 135, 135, 182, 217, 332, 332, 398, 399, 440, 532], "ζ = 1/4*": [36, 36, 60, 94, 94, 136, 136, 165, 225, 334, 334, 397, 397, 439, 537], "ζ = 3/8*": [52, 52, 85, 85, 87, 137, 137, 146, 231, 336, 336, 395, 395, 439, 542], "ζ = 1/2": [60, 60, 79, 79, 102, 133, 137, 137, 233, 337, 337, 394, 394, 439, 544]}}, "density_of_states": {"bin_width_cm-1": 40, "percent_of_modes": [0, 4, 17, 22, 16, 0, 0, 6, 12, 3, 6, 8, 6, 0]}, "mean_frequency_cm-1": 238, "mean_frequency_by_element_cm-1": {"Gd": 135, "O": 387, "Se": 149}, "debye_temperature_of_the_mean_frequency_K": 457, "widest_gap_cm-1": 56, "branch_groups": [{"branches": 9, "range_cm-1": [0, 233], "kinetic_energy_percent": {"Gd": 65, "Se": 33}}, {"branches": 6, "range_cm-1": [289, 544], "kinetic_energy_percent": {"O": 97}}], "zero_point_energy_meV_per_atom": 44.3, "vibrational_free_energy_meV_per_atom": {"50 K": 44, "100 K": 41, "200 K": 27, "298 K": 3, "600 K": -111, "1000 K": -321}, "vibrational_entropy_J_per_K_mol_atoms": {"50 K": 2.3, "100 K": 8.4, "200 K": 19.3, "298 K": 27.6, "600 K": 43.8, "1000 K": 56.2}, "isochoric_heat_capacity_J_per_K_mol_atoms": {"50 K": 5.4, "100 K": 12.3, "200 K": 19.1, "298 K": 21.8, "600 K": 24.1, "1000 K": 24.6}, "isochoric_specific_heat_at_298_K_J_per_g_K": 0.257, "mean_on_site_force_constant_N_per_m": {"Gd": 198, "O": 148, "Se": 109}, "rms_displacement_along_one_axis_at_298_K_Å": {"Gd": 0.065, "O": 0.076, "Se": 0.074}, "rms_displacement_along_one_axis_at_0_K_Å": {"Gd": 0.03, "O": 0.055, "Se": 0.039}, "rms_displacement_by_axis_at_298_K_Å": {"Gd": {"c": 0.066, "perpendicular to c": 0.064}, "O": {"c": 0.075, "perpendicular to c": 0.077}, "Se": {"c": 0.069, "perpendicular to c": 0.076}}}, "ground_state": {"method": "r²SCAN", "program": "dft", "energy_above_hull_meV_per_atom": 0, "magnetic_order": "antiferromagnetic"}, "notes_on_the_results": {"notes": ["The zone's boundary is listed only where a wave doubles the cell. The softest mode there has 93% of its kinetic energy on Gd, and moves the atoms mostly perpendicular to c. Gd moves furthest.", "The forces are those of its calculated antiferromagnetic order at 0 K.", "The remaining notes are on the crystal's structure and ground state.", "Learned potentials relaxed some other structures of this formula and put them higher, and DFT didn't calculate them, so one may still be lower."]}, "run_times": {"this_property": ["r²SCAN single point (10 atoms, 128 k-points, spin-polarised): 26 s on 4 vCPUs (AMD EPYC).", "r²SCAN single point, 48 runs (spin-polarised): from 12 s (10 atoms, 128 k-points) to 44 s (20 atoms, 64 k-points) on 16 vCPUs (AMD EPYC), summing to 20 min.", "PBEsol single point, 2 runs (10 atoms, spin-polarised): 9 s (48 k-points) and 24 s (240 k-points) on 4 vCPUs (AMD EPYC).", "PBEsol relaxation (10 atoms, 48 k-points, spin-polarised, 6 steps): 17 s on 4 vCPUs (AMD EPYC).", "PBEsol single point with band energies (10 atoms, 240 k-points, bands at 104 k-points, spin-polarised): 13 s on 16 vCPUs (AMD EPYC).", "PBEsol single point with band energies (10 atoms, 240 k-points, bands at 10 k-points, spin-polarised): 21 s on 4 vCPUs (AMD EPYC).", "PBEsol DFPT permittivity and Born charges with their ground state (10 atoms, 80 k-points, further k-points of its own for the field's response, spin-polarised): 28 s on 16 vCPUs (AMD EPYC).", "phonopy, phonon spectrum and thermal properties from given force constants (5 atoms): 2 s on 4 vCPUs (AMD EPYC).", "phonopy, phonon density of states from given force constants (5 atoms): 2 s on 4 vCPUs (AMD EPYC).", "phonopy, phonon dispersion from given force constants (5 atoms): 2 s on 4 vCPUs (AMD EPYC).", "Together these used 5.6 vCPU-hours."]}}